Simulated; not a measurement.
{"formula": "Tl3NpSe3", "space_group": "P2_1/m", "property": "band gap", "method": {"name": "HSE06, without phonons or spin–orbit coupling", "program": "dft", "known_error": "We have no test on such magnets, and in our tests on four magnetic dioxides of actinides HSE06 missed the measured gap by 0.3 eV on average."}, "notes": ["The least direct gap is taken within one spin.", "Spin–orbit coupling, which is left out, may narrow or close this gap.", "In our tests on 202 insulators with thallium, it took 0.15 eV off the gap in the median, and up to 1.0.", "HSE06's band edges were sought on its k-mesh, at points where the ground state's bands lie at or near their edges, and where its own levels pointed to a narrower gap. So a place that symmetry doesn't fix is usually taken from those bands, and is only rough.", "HSE06 with spin–orbit coupling isn't set up here for magnets.", "Coordinates of k are in the reciprocal axes of the conventional cell.", "The remaining notes are on the crystal's structure and ground state.", "A partly filled 5f shell has several states in r²SCAN, and a calculation can end in one that is up to 0.1 eV per atom above the lowest, with another gap and another ranking of the magnetic orders.", "The ground state's moments on neptunium are the spins alone, without the orbital moments that spin–orbit coupling brings. The real moments on neptunium, and their order, may be quite different, or they may vanish.", "r²SCAN puts the filled 5f levels of neptunium too high and the empty ones too low, so the real gap may be much wider than r²SCAN's.", "r²SCAN+rVV10 can choose the wrong magnetic order, or give one to a crystal that really has none."], "caution": "Some of these results are doubtful; see the notes after them.", "structure": {"cell": {"a": 8.832, "b": 4.284, "c": 12.232, "beta": 80.12}, "sites": [["Tl", "2e", 0.097, 0.25, 0.1514], ["Tl", "2e", 0.1909, 0.25, 0.6474], ["Tl", "2e", 0.6764, 0.25, 0.6104], ["Np", "2e", 0.6077, 0.25, 0.1174], ["Se", "2e", 0.1645, 0.25, 0.8981], ["Se", "2e", 0.6231, 0.25, 0.8749], ["Se", "2e", 0.5688, 0.25, 0.3579]], "relaxed_in": "r²SCAN+rVV10", "starting_structure": "a calculated one from the Alexandria database"}, "values": {"band_gap_eV": 0.91, "gap_type": "indirect", "valence_top_at": "zone-boundary point k = (0.5, 0, 0.5)", "conduction_bottom_at": "near k = (0.01, 0.45, 0)", "least_direct_gap_eV": 1.18, "least_direct_gap_at": "Γ", "band_gap_with_spin_orbit_eV": null}, "ground_state": {"method": "r²SCAN+rVV10", "program": "dft", "energy_above_hull_meV_per_atom": 15, "band_gap_eV": 0.05, "magnetic_order": "ferromagnetic", "kind_of_order_is_decided_in_this_method": false}, "notes_on_the_results": {"notes": ["Both edges belong to the majority spin.", "HSE06's state is the lower of two that were found with the d or f orbitals filled differently, by 12 meV per atom.", "The remaining notes are on the crystal's structure and ground state.", "The crystal's relaxation moved far from the starting structure.", "The magnetic order is undecided, since the lowest states are too close to rank with confidence.", "The magnetic order is in doubt, since the runs that ranked the orders may have filled the orbitals differently."]}, "run_times": {"this_property": ["HSE06 single point with band energies, 2 runs (14 atoms, 18 k-points, bands at 10 k-points, spin-polarised): 12 to 49 min each on 16 vCPUs.", "PBEsol+U single point, 2 runs (14 atoms, 8 k-points, spin-polarised): 30 s to 2.4 min each on 4 vCPUs (Intel Xeon).", "PBEsol+U search for the lowest filling of the orbitals (14 atoms, 8 k-points, spin-polarised, light settings): 1.8 min on 4 vCPUs (Intel Xeon).", "Together these used 17 vCPU-hours."]}}